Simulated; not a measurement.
{"formula": "Ba2CaUO6", "space_group": "P2_1/c", "property": "surface energy and band edges", "of": {"face": "(0 0 1)", "terminations": ["O, with 2 Ba at 0.13 Å beneath it as cut", "2 O, with CaU at 0.33 Å beneath it as cut"]}, "method": {"name": "r²SCAN on a slab, with HSE06 for the band edges that are marked so", "program": "dft", "known_error": "In our tests on ten faces, ionisation energies were on average 0.4 eV off in HSE06 and 0.8 in r²SCAN, and up to 1.1 and 1.7 too low (MgO), and seven faces' affinities 0.3 and 0.4 eV off on average, and up to 0.9 and 1.2; the surface energy is untested."}, "notes": ["The band edges are the crystal's own, and leave out the face's states in the gap, which either side may hold.", "The cut breaks 15.9 Ba–O (2.73 to 3.16 Å), 2.6 Ca–O (2.34 Å) and 2.6 U–O (2.09 Å) bonds per nm², for the two new faces together.", "The slab's two sides differ, so its energy and stress are their means, and any pair of numbers is in the order of the terminations.", "The slab is bare and stoichiometric. A learned potential (PET-OMat) chose its cut and starting positions, from which r²SCAN relaxed it, with its middle held. A reconstruction may have been missed.", "The remaining notes are on the crystal's structure and ground state.", "Where empty 5f levels set the gap, that in r²SCAN can be far narrower than a hybrid functional's, and we haven't tested it against measurement.", "With spin–orbit coupling a gap in r²SCAN is usually too narrow, so it needn't be nearer the real one than the gap without."], "values": {"mean_surface_energy_J_per_m2": 0.92, "ionisation_energy_eV": [4.15, 4.39], "electron_affinity_eV": [1.7, 1.93], "ionisation_energy_hse06_eV": [4.91, 5.08], "electron_affinity_hse06_eV": [0.78, 0.95], "filled_surface_states_above_valence_top_eV": 0.46, "empty_surface_states_below_conduction_bottom_eV": 0.23, "mean_tensile_surface_stress_averaged_over_directions_N_per_m": 1.1, "outer_atoms_move_out_from_slab_middle_A": [{"O": -0.04}, {"O": -0.27}]}, "structure": {"cell": {"a": 6.17, "b": 6.131, "c": 10.623, "beta": 125.37}, "sites": [["Ba", "4e", 0.2552, 0.0179, 0.7496], ["Ca", "2a", 0, 0, 0], ["U", "2d", 0.5, 0, 0.5], ["O", "4e", 0.1937, 0.012, 0.2649], ["O", "4e", 0.2792, 0.7141, 0.0367], ["O", "4e", 0.3271, 0.2402, 0.0396]], "relaxed_in": "r²SCAN", "starting_structure": "a calculated one from the Materials Project", "slab": {"atoms": 60, "thickness_A": 26.0, "surface_cell": {"a": 6.13, "b": 6.17, "gamma": 90.0}}}, "ground_state": {"method": "r²SCAN", "program": "dft", "energy_above_hull_meV_per_atom": 0, "magnetic_order": "none"}, "notes_on_the_results": {"notes": ["The band edges in HSE06 rest on its gap for the crystal, of 4.13 eV. Spin–orbit coupling, which is left out, may narrow this gap, as it does those of UO₃'s forms by 0.4 to 1.0 eV (Wei et al., 2025). Without it, HSE06's gaps for four of those are 0.3 to 1.3 eV wider than the measured ones.", "The values leave out spin–orbit coupling, which takes the crystal's gap from 2.45 to 2.15 eV, and can move both band edges."]}, "run_times": {"this_property": ["The learned potential PET-OMat, first guess at the structure, which DFT may not use (20 atoms): 8 s on 4 vCPUs (Intel Xeon).", "The learned potential PET-OMat, screening and relaxations of candidate slabs, 3 runs (at most 128 atoms): from 2.2 min (1 face) to 16 min (14 faces) on 16 vCPUs (AMD EPYC), summing to 20 min.", "r²SCAN single point, 7 runs (cell with vacuum): from 25 s (40 atoms, 12 k-points) to 53 s (60 atoms, 16 k-points) on 16 vCPUs (AMD EPYC), summing to 4.4 min.", "r²SCAN single point, 6 runs: from 14 s (20 atoms, 48 k-points) to 37 s (40 atoms, 4 k-points, cell with vacuum) on 4 vCPUs (AMD EPYC), summing to 2.5 min.", "r²SCAN relaxation in a fixed cell, 2 runs (40 atoms, cell with vacuum): 62 s (6 k-points, 6 steps) and 85 s (9 k-points, 7 steps) on 4 vCPUs (Intel Xeon 6975P-C).", "r²SCAN relaxation in a fixed cell, 4 runs (cell with vacuum): from 22 s (40 atoms, 6 k-points, 5 steps) to 67 s (60 atoms, 6 k-points, 8 steps) on 16 vCPUs (AMD EPYC), summing to 3.2 min.", "r²SCAN single point with band energies, 3 runs (60 atoms, cell with vacuum): from 75 s (12 k-points, bands at 16 k-points) to 84 s (16 k-points, bands at 20 k-points) on 16 vCPUs (AMD EPYC), summing to 4.0 min.", "r²SCAN single point with band energies, 2 runs (20 atoms, bands at 1 k-point): 16 s (36 k-points) and 16 s (24 k-points) on 4 vCPUs (AMD EPYC).", "HSE06 single point with band energies (20 atoms, 36 k-points, bands at 4 k-points): 3.5 min on 16 vCPUs (AMD EPYC).", "HSE06 single point, 3 runs (40 atoms, 4 k-points, cell with vacuum): 11 to 19 min each on 16 vCPUs (AMD EPYC), summing to 41 min.", "Together these used 21 vCPU-hours.", "These runs were for 3 cuts of its faces together."]}}